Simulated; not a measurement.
{"formula": "BiSbTe3", "space_group": "P2/m", "property": "a dopant's or impurity's charge states, levels and formation energy", "of": {"defect": "Rh on Sb's site"}, "series": ["Guests on Sb's site in BiSbTe3 (P2/m)", "Rh on Sb's site in different crystals"], "results": {"r²SCAN+rVV10": {"method": {"name": "r²SCAN+rVV10 supercell at one k-point, searched from several starting structures in PBEsol, corrected for its size, and set against HSE06's band edges, with the energies of the states that are stable or nearly so from a larger supercell of 100 atoms at four k-points", "program": "VASP 6.6.1 for the supercells and the alignment of the band edges, and our DFT code for the host's permittivities, gap in HSE06 and competing phases, with our own scripts for the search, the relaxations and the size correction", "known_error": "As it's run here, against 33 measured levels of 4d and 5d metals on a site (21 in Si or Ge), this method was 0.18 eV off on average, or 14% of the gap (35% at worst), and mostly too high, where guessing mid-gap is 26% off. Any that it didn't find in the gap (5) count as at its edge. That passed our mark. For impurities of all sorts it missed our pass mark in Ge, since it lacked over a fifth of the levels and it often mistook the change from one guest to another: 29 levels were 24% of the gap off on average, and mostly too high. The tests of the method as it's run here weren't blind: the calculation, and our rules for which values count, were refined after results on those cases had been seen, though nothing was fitted to them. Formation energies were checked only for 8 interstitial 3d metals in Si, and were 0.43 eV (16%) from measured ones on average, and mostly too low.", "formation_energies": "They are VASP's, all raised by 0.01 eV, which is our DFT code's difference from it on single points at a charge of 0, each with its own elements. That is because VASP's PAW files here are lighter."}, "values": {"host_band_gap_in_HSE06_eV": 0.6, "stable_charges": [0], "transition_levels": [], "formation_energy_with_fermi_level_at_valence_band_top_eV": {"0": 1.1, "-1": 1.82, "-2": 2.62}, "formation_energy_with_fermi_level_in_mid_gap_eV": 1.1, "growth_for_these_energies": {"favours_the_defect": "most", "chemical_potentials_from_elements_at_0_K_eV": {"Rh": -1.4, "Sb": -0.27}, "in_equilibrium_with": ["solid Sb₂Te₃ from the Materials Project", "solid Rh₃Te₈ from the Materials Project", "solid RhSbTe from the Materials Project"]}}, "bader_charges": {"method": "Bader's partition of r²SCAN+rVV10's density in our DFT code, on VASP's structures and spins, in units of e. They are usually much smaller than formal charges.", "by_the_cell's_charge": {"0": {"guest": -0.01, "atom_that_it_replaces": 0.6, "nearest_neighbours": [{"element": "Te", "count": 6, "mean_charge": -0.36, "in_the_perfect_crystal": -0.48}]}}}, "second_code": {"method": "Our DFT code repeated the stable states in r²SCAN+rVV10 as single points on VASP's structures and spins, with its own PAW files and its own energies of the elements. It then searched each for a lower electronic state, with the spin free and the atoms held. The structures, the band edges, any change in a larger supercell and any hydrogen-like estimate are taken from the first calculation, so those aren't checked.", "formation_energy_from_the_elements_in_mid_gap": {"VASP_eV": -0.04, "dft_eV": -0.03}, "search_by_charge": {"0": "It found no state more than 0.05 eV lower."}}}, "HSE06": {"method": {"name": "HSE06 supercell at one k-point, with the atoms relaxed from where r²SCAN+rVV10 left them after a search in PBEsol, and corrected for its size, with r²SCAN+rVV10's changes of energy in a larger supercell of 100 atoms at four k-points", "program": "Our DFT code, after the semilocal runs in VASP 6.6.1, with our own scripts for the search, the relaxations and the size correction", "known_error": "As it's run here, against 33 measured levels of 4d and 5d metals on a site (21 in Si or Ge), this method was 0.12 eV off on average, or 10% of the gap (32% at worst), and mostly too high, where guessing mid-gap is 26% off. Any that it didn't find in the gap (6) count as at its edge. That passed our mark. For impurities of all sorts it missed our pass mark in Ge, since it lacked over a fifth of the levels and it often mistook the change from one guest to another: 30 levels were 24% of the gap off on average, and mostly too high. The tests of the method as it's run here weren't blind: the calculation, and our rules for which values count, were refined after results on those cases had been seen, though nothing was fitted to them."}, "values": {"host_band_gap_eV": 0.63, "stable_charges": [0], "transition_levels": []}}, "DD-RSH-CAM": {"method": {"name": "DD-RSH-CAM supercell at one k-point, with the atoms relaxed from where r²SCAN+rVV10 left them after a search in PBEsol, and corrected for its size, with r²SCAN+rVV10's changes of energy in a larger supercell of 100 atoms at four k-points", "program": "Our DFT code, after the semilocal runs in VASP 6.6.1, with our own scripts for the search, the relaxations and the size correction", "known_error": "As it's run here, against 31 measured levels of 4d and 5d metals on a site (21 in Si or Ge), this method was 0.17 eV off on average, or 13% of the gap (32% at worst), and mostly too high, where guessing mid-gap is 25% off. Any that it didn't find in the gap (6) count as at its edge. That passed our mark. It gave no value for 2 more. For impurities of all sorts it missed our pass mark in Ge, since it lacked over a fifth of the levels and it often mistook the change from one guest to another: 30 levels were 23% of the gap off on average, and mostly too high. The tests of the method as it's run here weren't blind: the calculation, and our rules for which values count, were refined after results on those cases had been seen, though nothing was fitted to them."}, "values": {"host_band_gap_eV": 0.47, "stable_charges": [0], "transition_levels": []}}}, "agreement": "The functionals r²SCAN+rVV10, HSE06 and DD-RSH-CAM agree that this defect stays neutral, with no donor or acceptor level. These results aren't independent: the hybrids start from r²SCAN+rVV10's structures and spins, or from each other's, and try no other charge, and r²SCAN+rVV10 takes HSE06's band edges.", "formation_energy_from_the_elements_in_mid_gap": {"about": "The guest comes from its element at 0 K, and any atom that it replaces returns to its own, so no compound limits their chemical potentials. The Fermi level is in the middle of HSE06's gap, and each method has its own lowest charge there. The elements have r²SCAN's structures and magnetic orders in each method, but for weak moments and moves worth under 0.05 eV, and any change that r²SCAN found in a larger supercell is added in each. Unless it's noted otherwise, the r²SCAN and rev-vdW-DF2 values are VASP's, shifted by our DFT code's difference from it on single points in r²SCAN. The HSE06 value comes from the same code and supercells as its levels, with no dispersion forces. The rev-vdW-DF2 value comes from single points in VASP on r²SCAN's structures and spins, at each charge within 0.5 eV of the lowest in r²SCAN. HSE06's and rev-vdW-DF2's formation energies haven't been checked against measurements. HSE06's value rests on elemental Rh, and a hybrid is poorly suited to a metal with partly filled d bands.", "r²SCAN+rVV10": {"program": "VASP, shifted towards our DFT code", "charge": 0, "energy_eV": -0.03}, "HSE06": {"program": "our DFT code", "charge": 0, "energy_eV": -0.64, "by_charge_with_fermi_level_at_valence_band_top_eV": {"0": -0.64}}, "rev-vdW-DF2": {"program": "VASP, shifted towards our DFT code", "charge": 0, "energy_eV": 0.13}, "agreement": {"on_the_sign": "they disagree", "spread_eV": 0.77, "spread_as_percent_of_the_mean_size": 289}}, "explaining_quantities": {"about": "These are for the first supercell, and the charges that came out stable, except those whose energy is only an estimate. Each functional relaxes from the last one's structure, and stops once it's predicted to gain under 8 meV more (16 in r²SCAN, after its first step), so distances may be a few hundredths of an Å off its own minimum, or still the last one's. One k-point can split bonds that should be equal, by as much as 6% for a soft centre in a narrow gap, and so a splitting of that size doesn't show a real distortion. A guest's move off its site may be false too. Orbitals are Kohn–Sham ones at the supercell's one k-point, which misses the band edges, and count from that functional's own valence-band top with no correction for the cell's charge, so they aren't transition levels. The nearest atoms needn't all be bonded.", "host_band_edges_on_r²SCAN+rVV10's_structure_with_the_mean_potentials_aligned": {"r²SCAN+rVV10": {"valence_band_top_eV": 0.0, "conduction_band_bottom_eV": 0.44}, "HSE06": {"valence_band_top_eV": -0.16, "conduction_band_bottom_eV": 0.44}}, "host_static_permittivity_in_r²SCAN_principal_values": [27.1, 157.0, 159.9], "r²SCAN+rVV10": {"moments_and_shares": "within VASP's atomic spheres", "nearest_atoms_of_the_replaced_atom_Å": {"Te": [2.98, 3.01, 3.02, 3.19, 3.2, 3.22]}, "by_charge": {"0": {"nearest_atoms_Å": {"Te": [2.71, 2.72, 2.73, 2.75, 2.75, 2.78]}, "guest_off_its_site_Å": 0.27, "largest_move_of_a_host_atom_Å": 0.48, "the_cell's_moment_μB": 0, "highest_filled_orbital": {"eV": -0.19, "percent_on_the_guest": 7}, "lowest_empty_orbital": {"eV": 0.59, "percent_on_the_guest": 25}}}}, "HSE06": {"moments_and_shares": "Hirshfeld's and Voronoi's, in our DFT code", "nearest_atoms_of_the_replaced_atom_Å": {"Te": [2.96, 2.99, 3.0, 3.18, 3.2, 3.21]}, "by_charge": {"0": {"nearest_atoms_Å": {"Te": [2.69, 2.69, 2.7, 2.71, 2.71, 2.73]}, "guest_off_its_site_Å": 0.28, "largest_move_of_a_host_atom_Å": 0.49, "the_cell's_moment_μB": 0, "highest_filled_orbital": {"eV": -0.2, "percent_on_the_guest": 2}, "lowest_empty_orbital": {"eV": 0.91, "percent_on_the_guest": 6}}}}, "DD-RSH-CAM": {"moments_and_shares": "Hirshfeld's and Voronoi's, in our DFT code", "nearest_atoms_of_the_replaced_atom_Å": {"Te": [2.97, 3.0, 3.01, 3.19, 3.2, 3.22]}, "by_charge": {"0": {"nearest_atoms_Å": {"Te": [2.69, 2.69, 2.71, 2.72, 2.73, 2.74]}, "guest_off_its_site_Å": 0.28, "largest_move_of_a_host_atom_Å": 0.5, "the_cell's_moment_μB": 0, "highest_filled_orbital": {"eV": -0.23, "percent_on_the_guest": 2}, "lowest_empty_orbital": {"eV": 0.73, "percent_on_the_guest": 7}}}}}, "structure": {"host": {"relaxed_in": "r²SCAN+rVV10", "relaxed_by": "our DFT code", "cell": {"a": 7.526, "b": 4.339, "c": 10.692, "beta": 103.61}, "sites": [["Bi", "2m", 0.3967, 0, 0.1951], ["Sb", "2n", 0.1013, 0.5, 0.8084], ["Te", "1a", 0, 0, 0], ["Te", "1e", 0.5, 0.5, 0], ["Te", "2m", 0.2064, 0, 0.646], ["Te", "2n", 0.2771, 0.5, 0.3604]], "starting_structure": "an ordered model of a disordered alloy, made by putting other elements into a structure from the Materials Project or the Crystallography Open Database and relaxing it with the learned potential PET-OMat"}, "defect_in_r²SCAN+rVV10": {"supercell_vectors_Å": [[-7.526, 8.678, 0.004], [5.016, 4.339, 10.388], [2.51, 8.678, -10.393]], "the_16_nearest_atoms_from_the_guest_by_charge_Å": {"0": [["Te", 1.02, 1.88, -1.67], ["Te", -2.12, 0.01, -1.7], ["Te", 1.02, -1.89, -1.68], ["Te", -1.12, 1.95, 1.58], ["Te", -1.12, -1.96, 1.57], ["Te", 2.28, 0.0, 1.58], ["Sb", -0.01, 4.28, -0.26], ["Sb", 0.0, -4.29, -0.24], ["Bi", -3.73, 2.17, -0.27], ["Bi", -3.73, -2.17, -0.3], ["Bi", 3.78, 2.13, -0.3], ["Bi", 3.76, -2.17, -0.3], ["Sb", -2.47, 0.0, 3.71], ["Bi", 1.27, 2.18, 3.74], ["Bi", 1.25, -2.17, 3.77], ["Te", 2.52, -4.33, 1.76]]}}}, "notes": {"on all the methods": ["Charges from +2 to −2 were calculated, in a supercell of 50 atoms whose images lie 11.5 Å apart. There, at one mean-value k-point, away from Γ, VASP relaxed 53 defect structures with PBEsol, and then, with r²SCAN+rVV10, the best at each charge that the defect held. A relaxation stops, often at its first step in the second functional, once it is predicted to gain under 4 meV more in the first or 8 meV in the second (16 after its first step), and that gain is counted. One that runs out of steps may have up to 50 meV left. The size correction (after Kumagai and Oba) uses a static permittivity of 27 to 160 by axis. Across a direct gap of only 0.47 eV that permittivity may be too large, and so the correction too small. It may also be unconverged. Of the structures in PBEsol, 20 began from random distortions, at charges of 0, −1 and −2. Where PBEsol left other forms near the best there, the lowest few were relaxed in r²SCAN+rVV10 too. That stage found no clearly lower state that is counted.", "An electron that might trap itself beside it wasn't sought.", "Only the nearest neighbours are listed, so longer bonds may be left out.", "Every value leaves out spin–orbit coupling, which in r²SCAN+rVV10 narrows the host's gap by 0.35 eV (78%).", "The host was relaxed with its symmetry kept. On a coarser k-mesh that both codes took, VASP's gap with the supercell's PAW files differs from our DFT code's in HSE06 by −0.069 eV (−11.4%), and in DD-RSH-CAM by −0.055 eV (−11.9%). The conduction-band bottom is set by our DFT code's gap, so depths below it from VASP's cells would change by as much against VASP's own.", "DD-RSH-CAM's share of exact exchange comes from the electronic permittivity in r²SCAN, and wasn't made self-consistent. Fitted to the screening in the random-phase approximation on r²SCAN's bands, its inverse range is 1.17 Å⁻¹.", "Spin–orbit coupling closes the host's gap in r²SCAN, or nearly does, and may invert its bands, so that gap's change may understate how far the edges move.", "The search can still miss a lower structure. In 91 settled defects of a random sample, twelve further random starting structures at each charge that they held lowered the least energy at some Fermi level by over 0.1 eV in 11, in r²SCAN's first supercell. The median of those falls was 0.4 eV (17% of the gap), and the largest 1.9 eV. Counting unstable charges too, 27 of 424 states fell by over 0.1 eV. This record's values include no such further random structures.", "To scale any error here, 0.1 eV is 17% of this crystal's gap in HSE06. The tests and other runs of ours that the methods' notes cite mostly used earlier builds of the programs."], "on r²SCAN+rVV10": ["Aligned by the mean electrostatic potential, HSE06's valence-band top lies 0.16 eV below r²SCAN+rVV10's, and its conduction-band bottom 0.01 eV above r²SCAN+rVV10's, whose gap is 0.44 eV with the supercell's settings. Unless it is said below, a deep level stays put while those edges move, so its depth changes by that edge's shift.", "With r²SCAN+rVV10, VASP also relaxed the states that are stable or nearly so in a larger supercell, of 100 atoms whose images lie 15.1 Å apart, and corrected them likewise. That changed their energies by +0.04 eV at 0, +0.08 eV at −1 and +0.15 eV at −2. In that cell they and the perfect crystal were last relaxed with four k-points in place of one, which by itself changed their energies by up to 0.01 eV, except that a state with a trapped or a widely spread carrier kept one, and takes that change from a state without it. The results include those changes, while the structures are the first cell's. Any other charge takes the change of the nearest one that was repeated. Counting from the valence-band top, the first cell alone gave no level in the gap.", "The defect is neutral at every Fermi level, with no level in the gap. No negative state was found to be stable in the gap (though the crossing (0/−1) lies only 0.11 eV inside the conduction band).", "At a charge of 0, it has 6 Te at 2.71 to 2.78 Å, where Sb had 6 Te at 2.99 to 3.21 Å, and lies 0.3 Å off the site.", "These energies put the crystal 2 meV per atom above its competing phases of other formulas, which is within the functional's error, so it is taken as level with them, which narrows the chemical potentials' range or fixes them.", "Where Rh has a partly filled d or f shell, its levels are less sure, since r²SCAN misplaces such a shell.", "At a charge of −1 and −2, where it isn't stable, the last carriers may be the band's own, which only so small a cell holds near the defect.", "The chemical potentials rest on energies at 0 K in r²SCAN+rVV10, by our DFT code, of the elements, the host and any competing phases, each relaxed within its symmetry and searched for lower magnetic states in small cells. Those phases were picked from lists of known and predicted crystals by earlier calculations and learned potentials' estimates, so one may have been missed. Unmeasured cells that seem to be only the host with a little of the guest weren't counted.", "The potentials depend on a compound of which our lists have no measured structure. If it isn't really so stable, the defect would usually cost less."], "on HSE06": ["Our DFT code then relaxed the perfect cell and three of the defect's structures in HSE06, on the same lattice but without dispersion forces. The perfect cell's atoms moved by up to 0.05 Å, which gained 0.05 eV, and the defect's structures were given the same moves beforehand. The valence-band top and the gap of 0.63 eV are HSE06's by our DFT code for the crystal's own cell, whose atoms were relaxed likewise, but on a k-mesh and with its symmetry kept. That widened the gap by 0.03 eV.", "At each structure's end our DFT code searched for a lower electronic state, with the net spin free. The atoms were held in that search, so it can miss a state that is lower only once they have moved. For the states that count it found none more than 0.03 eV lower.", "With r²SCAN+rVV10, VASP also relaxed the states that are stable or nearly so in a larger supercell, of 100 atoms whose images lie 15.1 Å apart, and corrected them likewise. That changed their energies by +0.04 eV at 0, +0.08 eV at −1 and +0.15 eV at −2. In that cell they and the perfect crystal were last relaxed with four k-points in place of one, which by itself changed their energies by up to 0.01 eV, except that a state with a trapped or a widely spread carrier kept one, and takes that change from a state without it. HSE06 wasn't run in that cell, and its energies at those charges are given the same changes. Any other charge takes the change of the nearest one that was repeated.", "The defect is neutral at every Fermi level, with no level found in the gap. No positive state was found to be stable in the gap. No negative state was found to be stable in the gap (though the crossing (0/−1) lies only 0.11 eV inside the conduction band).", "Counting from the valence-band top, the study from r²SCAN+rVV10's energies, in HSE06's gap of 0.60 eV on r²SCAN's structure, has no level in the gap.", "At a charge of 0, it has 6 Te at 2.69 to 2.73 Å, where Sb had 6 Te at 2.96 to 3.20 Å, and lies 0.3 Å off the site.", "The defect's own relaxation in HSE06 gained 0.04 eV at 0, 0.08 eV at −1 and 0.04 eV at −2.", "Where Rh has a partly filled d or f shell, its levels are less sure, since its starting structures and spins come from semilocal functionals, and a hybrid too can misplace such a shell."], "on DD-RSH-CAM": ["Our DFT code then relaxed the perfect cell and three of the defect's structures in DD-RSH-CAM, on the same lattice but without dispersion forces. The perfect cell's atoms moved by up to 0.02 Å, which gained 0.00 eV, and the defect's structures were given the same moves beforehand. The valence-band top and the gap of 0.47 eV are DD-RSH-CAM's by our DFT code for the crystal's own cell, whose atoms were relaxed likewise, but on a k-mesh and with its symmetry kept. That widened the gap by 0.01 eV. DD-RSH-CAM's share of exact exchange falls from 100% at short range to 3% at long range, which is the inverse of the crystal's electronic permittivity, and is half way between at 0.4 Å.", "At each structure's end our DFT code searched for a lower electronic state, with the net spin free. The atoms were held in that search, so it can miss a state that is lower only once they have moved. For the states that count it found none more than 0.03 eV lower.", "With r²SCAN+rVV10, VASP also relaxed the states that are stable or nearly so in a larger supercell, of 100 atoms whose images lie 15.1 Å apart, and corrected them likewise. That changed their energies by +0.04 eV at 0, +0.08 eV at −1 and +0.15 eV at −2. In that cell they and the perfect crystal were last relaxed with four k-points in place of one, which by itself changed their energies by up to 0.01 eV, except that a state with a trapped or a widely spread carrier kept one, and takes that change from a state without it. DD-RSH-CAM wasn't run in that cell, and its energies at those charges are given the same changes. Any other charge takes the change of the nearest one that was repeated.", "The defect is neutral at every Fermi level, with no level found in the gap. No positive state was found to be stable in the gap. No negative state was found to be stable in the gap (though the crossing (0/−1) lies only 0.03 eV inside the conduction band).", "Counting from the valence-band top, the study from r²SCAN+rVV10's energies, in HSE06's gap of 0.6 eV, has no level in the gap.", "At a charge of 0, it has 6 Te at 2.69 to 2.74 Å, where Sb had 6 Te at 2.98 to 3.21 Å, and lies 0.3 Å off the site.", "The defect's own relaxation in DD-RSH-CAM gained 0.02 eV at 0, 0.09 eV at −1 and 0.02 eV at −2.", "Where Rh has a partly filled d or f shell, its levels are less sure, since its starting structures and spins come from semilocal functionals, and a hybrid too can misplace such a shell."]}, "run_times": ["HSE06 single point, with a search for lower states, in our DFT code (50 atoms): 285 s on 8 vCPUs (AMD EPYC).", "HSE06 relaxation, with a search for lower states, in our DFT code, 4 runs (50 atoms): 371 to 2,919 s each on 8 vCPUs (AMD EPYC, Intel Xeon).", "HSE06 band edges of the host in our DFT code, 2 runs (10 atoms): 15 to 25 s each on 16 vCPUs (Intel Xeon).", "HSE06 relaxation of the host's own cell in our DFT code (10 atoms): 47 s on 8 vCPUs (AMD EPYC).", "DD-RSH-CAM single point, with a search for lower states, in our DFT code (50 atoms): 1,523 s on 8 vCPUs (Intel Xeon).", "DD-RSH-CAM relaxation, with a search for lower states, in our DFT code, 4 runs (50 atoms): 555 to 1,377 s each on 8 vCPUs (AMD EPYC, Intel Xeon).", "DD-RSH-CAM band edges of the host in our DFT code, 2 runs (10 atoms): 16 to 29 s each on 16 vCPUs (Intel Xeon).", "DD-RSH-CAM relaxation of the host's own cell in our DFT code (10 atoms): 58 s on 8 vCPUs (AMD EPYC).", "HSE06 single point of a reference in our DFT code, 2 runs (1 to 2 atoms): 16 to 64 s each on 8 vCPUs (AMD EPYC, Intel Xeon).", "r²SCAN+rVV10 single point, with a search for lower states, in our DFT code, 2 runs (50 atoms): 82 to 85 s each on 8 vCPUs (AMD EPYC, Intel Xeon).", "r²SCAN+rVV10 single point of a reference in our DFT code, 2 runs (1 to 2 atoms): 3 to 10 s each on 8 vCPUs (AMD EPYC)."]}